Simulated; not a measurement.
{"formula": "Mn3Pd4Ga", "space_group": "I4/mmm", "property": "magnetic ground state among collinear orders", "method": {"name": "r²SCAN", "program": "dft", "known_error": "On metals of V to Ni other than oxides and halides in our tests, it told rightly whether a magnet has a net moment or is an antiferromagnet in 82 of 96, made strong magnets' net moments 14% too large on average, and gave moments to 13 of 22 that have no magnetic order. Its competing phases and elements may have used any of our builds. Put on one zero, their energies agreed within 0.13 meV per atom in nine of ten, but about one magnetic run in fifty ended in another state."}, "notes": ["The moments are spins alone, and a site's is that within a sphere whose radius is about 0.4 of its atom's shortest bond.", "A label such as Mn1 counts that element's sites, in the structure's order.", "The polarisation is averaged over about 0.1 eV.", "Moments that are too large can reverse the polarisation's sign, as they do in iron.", "In our tests r²SCAN made most magnetic metals' net moments too large, a few by over half. A weak moment can be several times too large, and even a large one may not be real.", "r²SCAN's large moments on Mn made several metals' volumes over 5% too large in our tests."], "caution": "Some of these results are doubtful; see the notes after them.", "values": {"magnetic_order": "ferrimagnetic", "kind_of_order_is_decided_in_this_method": false, "net_moment_μB_per_formula_unit": 4.61, "magnetisation_T": 0.46, "site_moments_μB": {"Mn1": 4.12, "Mn2": [4.15, -4.15], "Pd": 0.1, "Ga": -0.03}, "spin_polarisation_at_fermi_level_percent": 30, "list_of_orders": [{"order": "the ground state's order (spins opposed in all of the Mn2–Mn2 pairs at 2.85 Å and half of the Mn1–Mn2 pairs at 3.62 Å)", "energy_meV_per_magnetic_atom": -89}, {"order": "spins opposed in all of the Mn2–Mn2 pairs at 2.85 Å and all of the Mn1–Mn2 pairs at 3.62 Å", "energy_meV_per_magnetic_atom": -78}, {"order": "spins opposed in all of the Mn2–Mn2 pairs at 2.85 Å and none of the Mn1–Mn2 pairs at 3.62 Å", "energy_meV_per_magnetic_atom": -59}, {"order": "parallel spins", "energy_meV_per_magnetic_atom": 0}]}, "structure": {"cell": {"a": 4.037, "c": 14.44}, "sites": [["Mn", "2a", 0, 0, 0], ["Mn", "4e", 0, 0, 0.2504], ["Pd", "8g", 0, 0.5, 0.1222], ["Ga", "2b", 0, 0, 0.5]], "relaxed_in": "r²SCAN", "starting_structure": "a calculated one from the Alexandria database"}, "ground_state": {"method": "r²SCAN", "program": "dft", "energy_above_hull_meV_per_atom": 17}, "notes_on_the_results": {"notes": ["By their coarse meshes of k-points, the list's energies can be several meV off.", "The magnetic order is undecided, since most of the net moment is that of Mn spins, alone or in chains or layers, on which the other spins' couplings largely cancel, and no order was obtained that differs only in that these alternate. The values are for the one that ends lowest. Spins are opposed in all of the Mn2–Mn2 pairs at 2.85 Å and in half of the Mn1–Mn2 pairs at 3.62 Å.", "This is the lowest state found from 15 collinear starts. The list's distances and energies, per Mn, are from rougher runs with fewer k-points, on one structure close to the final one. With the two compared states relaxed and with the full k-points, this state lies 81 meV per Mn below parallel spins. The list leaves out further states, from −48 up.", "In its magnetic order, a distortion shifts atoms by up to 0.02 Å, which is averaged out in the structure that is given."]}}